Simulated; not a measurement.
{"material": "amorphous Al₀.₆Si₀.₄O₁.₇ on SiGe", "family": "amorphous insulators on silicon, germanium and other cubic channels", "design": {"channel": "SiGe", "host": "Al", "guest": "Si", "share": 0.4, "nitrogen": 0}, "what": "one cell of amorphous Al₀.₆Si₀.₄O₁.₇", "formula": "Al26O73Si17", "method": "Quenched from the melt with the learned potential PET-MAD, which also gave the vibrations, and relaxed with its cell in r²SCAN (our DFT code). The gap with vibrations is from one snapshot, so its difference from the gap at rest is noisy. A gap is at Γ. It passes over one filled level for every 20 anions, and up to as many empty ones that are spread over fewer than ten atoms. The optical permittivity is from r²SCAN in VASP.", "check_against_measurements": {"summary": "This method failed its check, against internal photoemission from one group on 12 channels and photoemission from seven groups on silicon. Between channels, a change in the insulator's conduction edge over the channel's valence edge was 0.68 eV off (root mean square), where 0.5 was allowed and predicting no change gives 0.70. A change of insulator was 0.69 eV off for electrons, against 0.64, and 0.87 for holes, against 0.92. Without silica, both were about twice as far off as predicting no change. Against internal photoemission, the conduction edges of insulators other than silica lay 0.5 eV too low on silicon, on average, and 0.5 eV too high on germanium. Barriers for holes were 0.7 eV too high on average, and Al₂O₃'s and HfO₂'s on silicon 0.9 to 2.3 eV too high. Nine of the alloy channels weren't compared, SiGe among them. The channel's gap, which the barrier for electrons subtracts, is unchecked, as are the density, the permittivity and the bonds.", "properties": {}}, "caveats": ["By our own rule, a cell is partly crystallised if its cations' strongest Bragg peak is over half a perfect crystal's. Glassy ones have 0.15 to 0.4 of it, and some lie between.", "The hybrid's gaps of these glasses can miss those of real films by about 2 eV either way. Silica's is 9.9 eV against a measured 8.9 (Afanas'ev and Stesmans, 2000)."], "quench_ps": 14.1, "partly_crystallised": false, "density_g_cm3": 2.431, "optical_permittivity_zz": 2.325, "gap_ev": {"r2scan": 4.564, "hse06": 5.659, "dielectric_dependent_pbe0": 8.269, "dielectric_dependent_pbe0_with_vibrations": 7.881}, "cations": {"Al": {"anions_around": 4.154, "median_bond_angstrom": 1.777}, "Si": {"anions_around": 4.0, "median_bond_angstrom": 1.615}}, "largest_force_left_ev_angstrom": 0.048, "structure_from_learned_potential": {"lattice_angstrom": [[11.684, 0.0, 0.0], [0.0, 11.684, 0.0], [0.0, 0.0, 11.684]], "sites_fractional": [["O", 0.4126, 0.7819, 0.0888], ["O", 0.0151, 0.1085, 0.7729], ["O", 0.0263, 0.9696, 0.0886], ["O", 0.5939, 0.3012, 0.0518], ["Al", 0.2733, 0.2811, 0.6086], ["O", 0.804, 0.1305, 0.7197], ["O", 0.2283, 0.0712, 0.9352], ["Al", 0.047, 0.4204, 0.1815], ["Si", 0.1022, 0.0696, 0.6728], ["Al", 0.6837, 0.9328, 0.4844], ["O", 0.378, 0.2425, 0.1133], ["Al", 0.1028, 0.0235, 0.4354], ["Al", 0.1461, 0.7756, 0.3584], ["O", 0.425, 0.0337, 0.7415], ["Al", 0.8627, 0.7908, 0.6089], ["O", 0.8522, 0.2577, 0.4171], ["Al", 0.8929, 0.0387, 0.0325], ["Si", 0.9296, 0.6504, 0.2743], ["Al", 0.1452, 0.8343, 0.8006], ["Al", 0.6941, 0.5408, 0.6185], ["O", 0.4359, 0.8271, 0.66], ["O", 0.0704, 0.9146, 0.3308], ["O", 0.8158, 0.8529, 0.7464], ["O", 0.8052, 0.6281, 0.3307], ["Al", 0.7474, 0.9997, 0.7539], ["Si", 0.1247, 0.7019, 0.5971], ["O", 0.5612, 0.2274, 0.6793], ["O", 0.6274, 0.7969, 0.4187], ["O", 0.8219, 0.9448, 0.1485], ["O", 0.3911, 0.1989, 0.5304], ["O", 0.2805, 0.363, 0.9448], ["Al", 0.2935, 0.9976, 0.8284], ["O", 0.9877, 0.156, 0.0094], ["Si", 0.5419, 0.4637, 0.4121], ["Si", 0.4845, 0.9496, 0.6357], ["O", 0.5042, 0.3857, 0.5225], ["Si", 0.381, 0.3577, 0.8539], ["Si", 0.8815, 0.8412, 0.8747], ["O", 0.0668, 0.3608, 0.0361], ["O", 0.1785, 0.9652, 0.7315], ["O", 0.8201, 0.8938, 0.5108], ["O", 0.2498, 0.0211, 0.4572], ["O", 0.6164, 0.1944, 0.465], ["O", 0.2026, 0.7237, 0.7156], ["O", 0.9826, 0.3031, 0.2421], ["Al", 0.7584, 0.0625, 0.2299], ["Si", 0.129, 0.4762, 0.4845], ["O", 0.9564, 0.2779, 0.6348], ["O", 0.9186, 0.2937, 0.8524], ["O", 0.4182, 0.632, 0.7959], ["O", 0.7502, 0.1105, 0.059], ["O", 0.2933, 0.8481, 0.8591], ["Si", 0.3501, 0.8491, 0.192], ["Al", 0.7785, 0.804, 0.1018], ["O", 0.7712, 0.6717, 0.5766], ["O", 0.6293, 0.5584, 0.748], ["Si", 0.9577, 0.2052, 0.3318], ["O", 0.8317, 0.7575, 0.9698], ["O", 0.462, 0.8748, 0.2796], ["O", 0.906, 0.7693, 0.1945], ["O", 0.5188, 0.0839, 0.0498], ["Al", 0.7249, 0.2614, 0.1018], ["Al", 0.8956, 0.3615, 0.531], ["O", 0.9783, 0.5485, 0.1959], ["Al", 0.6402, 0.0198, 0.9908], ["O", 0.038, 0.0117, 0.5678], ["O", 0.2193, 0.3735, 0.5087], ["O", 0.6303, 0.0506, 0.8441], ["O", 0.7684, 0.4245, 0.5702], ["O", 0.4507, 0.2274, 0.8942], ["O", 0.2109, 0.4126, 0.1909], ["O", 0.9017, 0.0838, 0.2757], ["O", 0.7097, 0.2049, 0.2427], ["O", 0.1238, 0.5648, 0.5911], ["Al", 0.5494, 0.7577, 0.0442], ["Al", 0.2899, 0.4773, 0.3015], ["Al", 0.5246, 0.1434, 0.7897], ["Si", 0.4887, 0.2178, 0.0349], ["O", 0.6288, 0.9608, 0.6324], ["O", 0.3921, 0.1268, 0.3188], ["Al", 0.9676, 0.9164, 0.2199], ["Si", 0.5946, 0.8505, 0.2924], ["O", 0.4848, 0.4437, 0.8787], ["Al", 0.2275, 0.3125, 0.0735], ["O", 0.003, 0.7548, 0.6338], ["Al", 0.1253, 0.0769, 0.0406], ["O", 0.1906, 0.7709, 0.4996], ["O", 0.1855, 0.1748, 0.1382], ["O", 0.1878, 0.5443, 0.3776], ["Al", 0.7137, 0.6686, 0.4359], ["Si", 0.3689, 0.0817, 0.4451], ["O", 0.0169, 0.829, 0.8666], ["Al", 0.3201, 0.117, 0.1895], ["O", 0.1958, 0.1664, 0.6528], ["O", 0.0017, 0.4342, 0.4574], ["O", 0.2994, 0.9734, 0.1563], ["O", 0.6037, 0.5722, 0.4799], ["O", 0.0212, 0.695, 0.3643], ["O", 0.841, 0.9742, 0.9066], ["O", 0.4312, 0.4915, 0.3337], ["Si", 0.9183, 0.2053, 0.7426], ["O", 0.6434, 0.8744, 0.0147], ["O", 0.8438, 0.332, 0.0565], ["O", 0.6468, 0.7687, 0.1899], ["Al", 0.7048, 0.2754, 0.3759], ["Si", 0.5314, 0.5718, 0.8446], ["Al", 0.3503, 0.75, 0.7542], ["O", 0.2554, 0.7733, 0.2564], ["O", 0.0702, 0.1614, 0.3922], ["O", 0.6392, 0.4018, 0.3387], ["Si", 0.5264, 0.2525, 0.5507], ["O", 0.5746, 0.6427, 0.957], ["O", 0.4655, 0.996, 0.5054], ["O", 0.3449, 0.3386, 0.7248], ["O", 0.6678, 0.9731, 0.3223], ["Si", 0.9544, 0.2924, 0.9854]]}, "structure_after_r2scan": {"lattice_angstrom": [[11.45, -0.051, 0.032], [-0.051, 11.862, -0.203], [0.032, -0.203, 11.809]], "sites_fractional": [["O", 0.4053, 0.7867, 0.0837], ["O", 0.0139, 0.1085, 0.7701], ["O", 0.03, 0.9672, 0.0868], ["O", 0.5963, 0.2981, 0.0553], ["Al", 0.2715, 0.2804, 0.6128], ["O", 0.7998, 0.1296, 0.7224], ["O", 0.2319, 0.0759, 0.9349], ["Al", 0.0478, 0.4194, 0.1837], ["Si", 0.1014, 0.0681, 0.6696], ["Al", 0.6845, 0.9304, 0.4811], ["O", 0.3788, 0.2418, 0.1161], ["Al", 0.0989, 0.0275, 0.4318], ["Al", 0.1426, 0.782, 0.3567], ["O", 0.425, 0.0374, 0.737], ["Al", 0.8651, 0.7935, 0.6055], ["O", 0.8516, 0.2568, 0.4205], ["Al", 0.8941, 0.0353, 0.0366], ["Si", 0.926, 0.65, 0.2667], ["Al", 0.1468, 0.8374, 0.792], ["Al", 0.6965, 0.5464, 0.6189], ["O", 0.4402, 0.8302, 0.6555], ["O", 0.064, 0.9156, 0.3294], ["O", 0.8156, 0.8565, 0.7427], ["O", 0.799, 0.6327, 0.3251], ["Al", 0.7461, 0.999, 0.7516], ["Si", 0.1301, 0.7042, 0.5917], ["O", 0.5617, 0.2291, 0.6818], ["O", 0.6233, 0.7955, 0.4144], ["O", 0.8242, 0.941, 0.1495], ["O", 0.3903, 0.199, 0.5321], ["O", 0.2864, 0.3625, 0.953], ["Al", 0.2941, 0.0018, 0.8256], ["O", 0.9897, 0.1502, 0.0102], ["Si", 0.5432, 0.4592, 0.4193], ["Si", 0.484, 0.9528, 0.6316], ["O", 0.5058, 0.3843, 0.5281], ["Si", 0.3837, 0.3582, 0.8573], ["Si", 0.8804, 0.8441, 0.8706], ["O", 0.0691, 0.3537, 0.0407], ["O", 0.1781, 0.9677, 0.728], ["O", 0.8214, 0.8891, 0.5075], ["O", 0.2491, 0.0209, 0.4495], ["O", 0.6168, 0.1934, 0.4685], ["O", 0.2102, 0.7294, 0.7072], ["O", 0.9872, 0.3076, 0.2508], ["Al", 0.7578, 0.0597, 0.2309], ["Si", 0.1284, 0.4724, 0.491], ["O", 0.9516, 0.2781, 0.6421], ["O", 0.9179, 0.2879, 0.8599], ["O", 0.4222, 0.6412, 0.7994], ["O", 0.7488, 0.104, 0.0647], ["O", 0.2961, 0.8561, 0.853], ["Si", 0.3454, 0.8542, 0.189], ["Al", 0.7764, 0.8032, 0.0953], ["O", 0.773, 0.6741, 0.5736], ["O", 0.6336, 0.5668, 0.749], ["Si", 0.9593, 0.2087, 0.3329], ["O", 0.8293, 0.7608, 0.9617], ["O", 0.4593, 0.8768, 0.277], ["O", 0.9057, 0.7632, 0.1845], ["O", 0.5143, 0.0843, 0.043], ["Al", 0.7238, 0.2537, 0.1103], ["Al", 0.8918, 0.3572, 0.539], ["O", 0.9739, 0.5442, 0.1922], ["Al", 0.6385, 0.0174, 0.9885], ["O", 0.0361, 0.0111, 0.5637], ["O", 0.2198, 0.3742, 0.5195], ["O", 0.6283, 0.0478, 0.8439], ["O", 0.7661, 0.426, 0.5767], ["O", 0.4555, 0.2313, 0.8941], ["O", 0.2129, 0.411, 0.1915], ["O", 0.9023, 0.0926, 0.2699], ["O", 0.702, 0.1982, 0.2467], ["O", 0.1248, 0.5695, 0.5905], ["Al", 0.5452, 0.7599, 0.0436], ["Al", 0.2896, 0.471, 0.305], ["Al", 0.5284, 0.145, 0.7889], ["Si", 0.4883, 0.2168, 0.0333], ["O", 0.631, 0.9635, 0.6285], ["O", 0.3967, 0.1282, 0.32], ["Al", 0.9713, 0.9065, 0.211], ["Si", 0.5931, 0.8484, 0.2902], ["O", 0.4864, 0.4495, 0.8745], ["Al", 0.2292, 0.3086, 0.0763], ["O", 0.0082, 0.7609, 0.631], ["Al", 0.1295, 0.0745, 0.0423], ["O", 0.1942, 0.768, 0.4923], ["O", 0.1853, 0.174, 0.1419], ["O", 0.1826, 0.5324, 0.3807], ["Al", 0.7107, 0.6697, 0.4358], ["Si", 0.3704, 0.0831, 0.4436], ["O", 0.0184, 0.833, 0.862], ["Al", 0.3221, 0.1191, 0.1922], ["O", 0.1953, 0.1641, 0.6492], ["O", 0.9985, 0.4301, 0.469], ["O", 0.297, 0.9773, 0.157], ["O", 0.6035, 0.5713, 0.4836], ["O", 0.0198, 0.6966, 0.3556], ["O", 0.8394, 0.974, 0.9088], ["O", 0.4314, 0.4853, 0.3417], ["Si", 0.9162, 0.2043, 0.7461], ["O", 0.6391, 0.8757, 0.0151], ["O", 0.8454, 0.3221, 0.0664], ["O", 0.6437, 0.7688, 0.1844], ["Al", 0.7032, 0.2711, 0.3781], ["Si", 0.5339, 0.5765, 0.8457], ["Al", 0.3575, 0.7555, 0.7521], ["O", 0.2487, 0.7798, 0.2512], ["O", 0.0709, 0.164, 0.3951], ["O", 0.642, 0.3972, 0.3455], ["Si", 0.5274, 0.2533, 0.5551], ["O", 0.5767, 0.643, 0.9614], ["O", 0.4656, 0.9977, 0.5039], ["O", 0.3416, 0.3362, 0.7312], ["O", 0.6701, 0.9686, 0.3235], ["Si", 0.9551, 0.2839, 0.9908]]}, "run_times": ["r²SCAN and HSE06 on the channel's crystal in our DFT code (8 atoms): 40 s on 16 vCPUs (AMD EPYC).", "melt, quench and vibrations of the glass with PET-MAD, 6 runs (116 atoms): 2,317 to 2,415 s each on 4 vCPUs (AMD EPYC).", "r²SCAN relaxation of the glass in our DFT code, 6 runs (116 atoms): 118 to 211 s each on 16 vCPUs (AMD EPYC, Intel Xeon).", "levels of the glass in our DFT code, once with HSE06 and twice with dielectric-dependent PBE0, 6 runs (116 atoms): 167 to 314 s each on 16 vCPUs (AMD EPYC, Intel Xeon).", "melt and quench of the insulator on the channel with PET-MAD, 10 runs (239 atoms): 990 to 1,347 s each on 16 vCPUs (AMD EPYC).", "r²SCAN relaxation of the stack in our DFT code, 10 runs (239 atoms): 164 to 600 s each on 16 vCPUs (AMD EPYC, Intel Xeon)."]}